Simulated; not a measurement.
{"subject": "2H-WS₂ with Nb on 12.5% of the W sites (2.3×10²¹ cm⁻³)", "series": ["Dopants on 12.5% of the W sites of 2H-WS₂ (2.3×10²¹ cm⁻³)", "Nb on W in 2H-WS₂"], "host": {"name": "2H-WS₂", "space_group": "P6_3/mmc", "conventional_vectors_ang": {"a": [3.17, 0.0, 0.0], "b": [-1.585, 2.746, 0.0], "c": [0.0, 0.0, 12.494]}, "about": "Its lattice was relaxed beforehand in our DFT code, with r²SCAN+rVV10. It's the bulk layered crystal, and not a monolayer. Where the cell has several layers, only one holds a dopant.", "conduction_edge_at": "0.53 of the way from Γ to K", "valence_edge_at": "Γ"}, "cell": {"about": "One neutral dopant in a periodic cell with the undoped lattice, so the dopants form an ordered array, all of them substitutional, with no pairs, clusters or compensating defects. It doesn't show whether so much can be dissolved, or how much of it would be active in a real sample. In particular, one neutral dopant can't form a negative DX centre by taking another's electron.", "formula": "W7S16Nb", "nearest_dopants_apart_ang": 6.3, "vectors_ang": [[3.17, 5.491, 0.0], [-3.17, 5.491, 0.0], [0.0, 0.0, 12.494]]}, "structure": {"method": "r²SCAN+rVV10 in VASP 6.6.1 (our patched build), on a k-mesh of 4×4×4, shifted off Γ, with our own optimiser. PBEsol first relaxed 6 starts with no symmetry in a cell of 72 atoms: the dopant on its site, with its neighbours moved out or in, with a bond broken in either of two ways, and shaken. r²SCAN+rVV10 then relaxed the lowest few there, each with the symmetry that it nearly had, and the best once more with no symmetry and a bond stretched. The lowest, and up to three others that might be lower at this concentration, were then relaxed in this cell. A form with less symmetry is taken only if it's lower by about 0.03 eV. In r²SCAN+rVV10, a dopant whose valence differs from the replaced atom's began with a moment, and unless one is given lost it, or was lower without it. A hybrid's own relaxation, which wasn't run, might trap a carrier that this leaves free.", "site": "W site, beside 6 S", "point_group": "-6m2", "keeps_the_site's_symmetry": true, "dopant's_move_ang": 0.0, "bonds_ang": ["S 2.434", "S 2.434", "S 2.434", "S 2.434", "S 2.434", "S 2.434"], "the_replaced_atom's_bonds_ang": ["S 2.409", "S 2.409", "S 2.409", "S 2.409", "S 2.409", "S 2.409"], "atoms_near_the_dopant_ang": ["Nb 0.000 0.000 0.000", "S 1.608 -0.928 1.575", "S 1.608 -0.928 -1.574", "S -1.608 -0.928 1.575", "S -1.608 -0.928 -1.574", "S 0.000 1.857 1.575", "S 0.000 1.857 -1.574", "W 1.593 -2.741 0.000", "W -1.593 -2.741 0.000", "W 3.170 -0.009 0.000"]}, "lattice_strain": {"method": "r²SCAN+rVV10 in VASP 6.6.1 (our patched build): the doped cell's stress, less the undoped cell's and corrected for the plane waves' cutoff and the forces left on its atoms, over the host's stiffness. This is the strain that would free the cell, to first order, averaged over the dopant's orientations. It includes the free carriers' own effect. The bands below are at the undoped lattice, and the gap's further change is the undoped host's under this strain, in r²SCAN+rVV10.", "known_error": "Against measured lattices, for 17 dopants in Si, Ge, diamond, GaAs, GaSb and two oxides, the median error in the strain over the dopants' density was 0.25 Å³, or 9%, with every sign right, which passed our check. In those oxides, Nb's in SrTiO₃ was 1% too large, and Sn's in In₂O₃ 37% too small. It has no layered host.", "mean_linear_strain_percent": 0.083, "by_axis_percent": {"across c": 0.803, "along c": -1.357}, "linear_strain_over_the_dopants'_density_ang3": 0.36, "gap's_further_change_eV": -0.081}, "bands": {"method": "Each method is a self-consistent run in VASP 6.6.1 (our patched build) on the structure above, with a Gaussian smearing of 0.08 eV and no spin–orbit coupling. Our own script unfolds its orbitals by projecting them on the host's Bloch states. A doped cell's band edge is where most of the weight of the host's edge state has gone, so the dopant's own states may lie in the gap beyond it. Where the dopant splits degenerate states, an edge or valley is the mean of those that fold onto one k-point of the cell. Changes are from the same cell with no dopant, and an edge's own shift is against the mean potential at the cores of the host's atoms beyond the dopant's neighbours. A share on an atom is that of the weight within all the atoms' spheres. Carriers count as free where over half of their orbital (or 35%, if that gives a whole number of them) lies on the host's few states nearest the edge, or nearly all on its nearest dozen, and the edge itself holds some. Two filled orbitals that share one such state evenly count as one. The plane waves reach 330 eV, with the PAW files Nb_sv, S_GW and W_sv. The undoped host's Fermi surface for that many carriers comes from fine k-meshes of its primitive cell, in the same method, at 0 K, and gives the rigid bands' values. The unfolded band's shift and slope at 4 pairs of k-points then give the values with the dopant, and those with the same carriers in a uniform background in its place. Those points lie away from the array's Bragg planes, on HSE06's surface for the nearest of 0.5, 1, 2 or 3 carriers in the cell. An ordered array also slows an orbital just by mixing in the host's states that it folds nearby, as a random alloy wouldn't. So the slope is divided by that which the same mixture of up to 14 of the nearest would have in the rigid bands. The Fermi level and the edges keep the array's repulsion between those states, except among nearly level ones, whose mean is taken. The optical mass is ne²/ε₀ωp², with ωp unscreened, so a measured plasma edge lies lower by about √ε∞. It has no enhancement by phonons. None of these functionals has the carriers' dynamical screening, which narrows a real doped crystal's gap, and only the hybrid has part of their exchange. Levels are from the doped cell's valence edge, and their ranges are over the k-points that were run. The dopant's own are the states with over a quarter of their weight on it, within the energies that were looked at.", "known_error": "The masses missed our check against measured plasma energies: for 10 pairs of host and dopant, HSE06's median error was 32%, and the meta-GGAs' 19 to 34%. In HSE06, Mo in In₂O₃ got no mass, and counts as a miss. P in Ge was within 1%, Sn in In₂O₃ about 10% too light, C in GaAs 45% too heavy, and Nb in SrTiO₃ 65% too light. Two labs' masses for Al in ZnO themselves differ by a factor of 1.8. The rise of the absorption edge, or of the Fermi level over the valence edge, missed our check: for 10 donors in oxides and GaN, HSE06's was always above the measured one, by a median of 0.24 eV, or 82%, and the meta-GGAs' by 0.23 to 0.29 eV. It had the right order in 39 of the 41 pairs of one lab's samples that differ by over 0.05 eV. The gap's narrowing by carriers missed our check: for Si in β-Ga₂O₃ and Zn in GaAs, HSE06 gave only about 12% of that inferred from measurements, and the meta-GGAs about 5%. In our tests on F in ZnO and Al in Si, a cutoff of 620 eV with finer grids moved the meta-GGAs' change of gap, Fermi level and mass by at most 1%. For Al in 54 atoms of Si, a finer k-mesh moved HSE06's by 3%, 1% and under 1%. The array's shape matters. For 147 dopants in two shapes of cell, scaled to one concentration, r²SCAN's change of gap differed by a median of 0.012 eV (28% of it), and for one in ten by over 0.04 eV, or more than its own size. Between two shapes of cell, for 120 donors and acceptors in r²SCAN, the dopant's effect on the Fermi level differed by a median of 0.006 eV (2% of its depth), and for one in ten by over 0.04 eV (9%). Its effect on the mass differed by under 4% of the mass for nine in ten. ", "HSE06, a screened hybrid": {"k_mesh": "3×3×3, through Γ", "spin": "It was run without spin.", "outcome": "Each dopant gives 1 free hole to the host's valence band, or 2.3×10²¹ cm⁻³.", "undoped_gap_eV": 1.576, "gap_change_eV": -0.209, "conduction_edge": {"shift_eV": 0.112, "weight_kept_percent": 95, "on_the_dopant_percent": 2.6, "split_between": [{"shift_eV": 0.096, "weight_percent": 75}, {"shift_eV": 0.157, "weight_percent": 20}]}, "valence_edge": {"shift_eV": 0.321, "weight_kept_percent": 94, "on_the_dopant_percent": 12.0}, "next_valleys": [{"band": "conduction", "at": "0.25 of the way from K to H", "from_the_edge_when_undoped_eV": 0.125, "change_eV": null}], "free_holes": {"undoped_in_a_uniform_background": {"gap_change_eV": -0.065, "fermi_level_below_the_valence_edge_eV": 0.773, "optical_mass_in_electron_masses": 0.756, "unscreened_plasma_energy_eV": 2.05}, "undoped_with_rigid_bands": {"fermi_level_below_the_valence_edge_eV": 0.745, "optical_mass_in_electron_masses": 0.776, "optical_mass_by_axis": {"across c": 0.676, "along c": 1.1}, "unscreened_plasma_energy_eV": 2.02, "states_at_the_fermi_level_per_eV_cm3": 9.6e+21}}, "dopant's_own_levels": [{"shell": "d", "lies": "in the conduction band", "mean_eV": 2.92, "range_eV": [2.68, 2.95], "filled_percent": 0, "on_the_dopant_percent": 34}], "energies_looked_at_eV": [-1.9, 3.1], "notes": ["We couldn't follow the unfolded band at the sampled k-points, where the dopant mixes strongly with it or another band crosses it, so it's given no Fermi level or mass."]}, "r²SCAN, a meta-GGA": {"k_mesh": "6×6×6, shifted off Γ", "spin": "It was run without spin.", "outcome": "Each dopant gives 1 free hole to the host's valence band, or 2.3×10²¹ cm⁻³.", "undoped_gap_eV": 1.149, "gap_change_eV": -0.119, "conduction_edge": {"shift_eV": 0.103, "weight_kept_percent": 93, "on_the_dopant_percent": 2.5}, "valence_edge": {"shift_eV": 0.222, "weight_kept_percent": 94, "on_the_dopant_percent": 11.0}, "next_valleys": [{"band": "conduction", "at": "0.25 of the way from K to H", "from_the_edge_when_undoped_eV": 0.168, "change_eV": null}], "free_holes": {"undoped_in_a_uniform_background": {"gap_change_eV": 0.021, "fermi_level_below_the_valence_edge_eV": 0.725, "optical_mass_in_electron_masses": 0.859, "unscreened_plasma_energy_eV": 1.92}, "undoped_with_rigid_bands": {"fermi_level_below_the_valence_edge_eV": 0.729, "optical_mass_in_electron_masses": 0.849, "optical_mass_by_axis": {"across c": 0.76, "along c": 1.11}, "unscreened_plasma_energy_eV": 1.93, "states_at_the_fermi_level_per_eV_cm3": 9.6e+21}, "rigid_bands'_change_with_spin_orbit_coupling": {"fermi_level's_depth_eV": -0.058, "optical_mass_percent": 0}}, "notes": ["We couldn't follow the unfolded band at the sampled k-points, where the dopant mixes strongly with it or another band crosses it, so it's given no Fermi level or mass."]}, "TASK, a meta-GGA made for band gaps": {"k_mesh": "6×6×6, shifted off Γ", "spin": "It was run without spin.", "outcome": "Each dopant gives 1 free hole to the host's valence band, or 2.3×10²¹ cm⁻³.", "undoped_gap_eV": 1.374, "gap_change_eV": -0.151, "conduction_edge": {"shift_eV": 0.095, "weight_kept_percent": 91, "on_the_dopant_percent": 2.0}, "valence_edge": {"shift_eV": 0.246, "weight_kept_percent": 93, "on_the_dopant_percent": 12.0}, "next_valleys": [{"band": "conduction", "at": "0.25 of the way from K to H", "from_the_edge_when_undoped_eV": 0.022, "change_eV": null}], "free_holes": {"undoped_in_a_uniform_background": {"gap_change_eV": 0.011, "fermi_level_below_the_valence_edge_eV": 0.757, "optical_mass_in_electron_masses": 0.835, "unscreened_plasma_energy_eV": 1.95}, "undoped_with_rigid_bands": {"fermi_level_below_the_valence_edge_eV": 0.754, "optical_mass_in_electron_masses": 0.826, "optical_mass_by_axis": {"across c": 0.724, "along c": 1.15}, "unscreened_plasma_energy_eV": 1.96, "states_at_the_fermi_level_per_eV_cm3": 9.5e+21}}, "notes": ["We couldn't follow the unfolded band at the sampled k-points, where the dopant mixes strongly with it or another band crosses it, so it's given no Fermi level or mass."]}, "LAK, a meta-GGA made for gaps and bonding": {"k_mesh": "6×6×6, shifted off Γ", "spin": "It was run without spin.", "outcome": "Each dopant gives 1 free hole to the host's valence band, or 2.3×10²¹ cm⁻³.", "undoped_gap_eV": 1.193, "gap_change_eV": -0.132, "conduction_edge": {"shift_eV": 0.104, "weight_kept_percent": 93, "on_the_dopant_percent": 2.5}, "valence_edge": {"shift_eV": 0.236, "weight_kept_percent": 94, "on_the_dopant_percent": 12.0}, "next_valleys": [{"band": "conduction", "at": "0.25 of the way from K to H", "from_the_edge_when_undoped_eV": 0.162, "change_eV": null}], "free_holes": {"undoped_in_a_uniform_background": {"gap_change_eV": 0.006, "fermi_level_below_the_valence_edge_eV": 0.765, "optical_mass_in_electron_masses": 0.854, "unscreened_plasma_energy_eV": 1.93}, "undoped_with_rigid_bands": {"fermi_level_below_the_valence_edge_eV": 0.759, "optical_mass_in_electron_masses": 0.844, "optical_mass_by_axis": {"across c": 0.763, "along c": 1.07}, "unscreened_plasma_energy_eV": 1.94, "states_at_the_fermi_level_per_eV_cm3": 9.1e+21}}, "dopant's_own_levels": [{"shell": "d", "lies": "in the conduction band", "mean_eV": 2.71, "range_eV": [2.25, 3.2], "filled_percent": 0, "on_the_dopant_percent": 38}], "energies_looked_at_eV": [-1.9, 2.7], "notes": ["We couldn't follow the unfolded band at the sampled k-points, where the dopant mixes strongly with it or another band crosses it, so it's given no Fermi level or mass."]}, "agreement": "The methods agree on the number of free carriers. At the undoped lattice the gap narrows in HSE06, r²SCAN, TASK and LAK."}, "run_times": ["PBEsol relaxation of a doped cell in VASP, 6 runs (72 atoms): 330 to 995 s each on 16 vCPUs (AMD EPYC).", "r²SCAN+rVV10 relaxation of a doped cell in VASP, 2 runs (72 atoms): 750 to 4,067 s each on 32 vCPUs (AMD EPYC).", "r²SCAN+rVV10 relaxation of a doped cell in VASP (24 atoms): 430 s on 16 vCPUs (AMD EPYC).", "r²SCAN bands of the doped cell in VASP (24 atoms): 291 s on 16 vCPUs (Intel Xeon).", "r²SCAN+rVV10 stress of the doped cell in VASP (24 atoms): 319 s on 8 vCPUs (AMD EPYC).", "r²SCAN+rVV10 stress of the undoped cell in VASP (24 atoms): 889 s on 8 vCPUs (AMD EPYC).", "r²SCAN bands of the undoped cell in VASP (24 atoms): 267 s on 16 vCPUs (AMD EPYC).", "r²SCAN bands of the undoped cell with carriers in a uniform background in VASP (24 atoms): 276 s on 16 vCPUs (AMD EPYC).", "TASK bands of the doped cell in VASP (24 atoms): 343 s on 16 vCPUs (AMD EPYC).", "TASK bands of the undoped cell in VASP (24 atoms): 322 s on 16 vCPUs (AMD EPYC).", "TASK bands of the undoped cell with carriers in a uniform background in VASP (24 atoms): 290 s on 16 vCPUs (AMD EPYC).", "LAK bands of the doped cell in VASP (24 atoms): 331 s on 16 vCPUs (Intel Xeon).", "LAK bands of the undoped cell in VASP (24 atoms): 316 s on 16 vCPUs (AMD EPYC).", "LAK bands of the undoped cell with carriers in a uniform background in VASP (24 atoms): 334 s on 16 vCPUs (AMD EPYC).", "HSE06 bands of the doped cell in VASP (24 atoms): 2,730 s on 32 vCPUs (AMD EPYC).", "HSE06 bands of the undoped cell in VASP (24 atoms): 3,518 s on 32 vCPUs (AMD EPYC).", "HSE06 bands of the undoped cell with carriers in a uniform background in VASP (24 atoms): 3,606 s on 32 vCPUs (Intel Xeon)."]}